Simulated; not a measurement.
{"material": "amorphous Al₄₈Hf₂₆Mg₂₁Si₅ oxynitride with 43% N", "family": "amorphous high-κ oxides", "design": {"base": "Al", "second": "Hf", "second_percent": 26, "third": "Si", "third_percent": 5, "fourth": "Mg", "fourth_percent": 21, "nitrogen": 43}, "nominal_atomic_percent": {"Al": 21.09, "Hf": 11.42, "Mg": 9.23, "N": 24.1, "O": 31.95, "Si": 2.2}, "method": "One cell of this glass, which learned potentials quenched from the melt and DFT then relaxed. One cell's values scatter about the glass's. Springs kept the hot anions from pairing. So fast a quench leaves more disorder than a real glass has, and the composition may really crystallise or unmix. VASP then calculated the cells in r²SCAN+rVV10 at one k-point, without spin. A cell counts as relaxed if no force is over 0.15 eV/Å. A learned potential proposes how the ions follow a strain or a field, and directions in which it slides are pinned. That can leave one cell's modulus a fifth too high. The moduli are Voigt's averages, an upper bound. Neighbours are counted within 1.32 times the cation's usual distance to its three nearest anions, and their means are over the cations. The mean bond length averages each kind of bond's median. The formation energy is from the elements' crystals and molecules, whose runs had their own cutoff and k-meshes, with no correction. The electrons' responses are plain r²SCAN's. The spectrum is of independent electrons on a finer mesh, with the empty bands raised by HSE06's shift. Tauc's line is fitted where α is 30,000 to 200,000 per cm, and no gap is given where it ends well below the cells' lowest transitions. The index is at 633 nm, from ε∞ in a finite field, with that spectrum's dispersion.", "check_against_measurements": {"summary": "Against measurements on dense films and bulk glasses of oxides and oxynitrides, this method's mean error, and its root-mean-square error in a change, were: density 1% low and 5% (45 cases); Young's modulus 18% low and 21% (29 cases); index 1% high and 3% (34 cases); dielectric constant κ 3% low and 37% (76 cases); Tauc gap 13% low and 23% (31 cases, and 1 with no value). Over amorphous materials of all sorts, they were 1% high and 2% for 50 bond lengths, and 1% high and 13% for 53 coordination numbers. No formation energy or thermal conductivity was compared.", "properties": {"density": {"bar": "met", "least_change_taken_as_resolved": "12%"}, "Young's modulus": {"bar": "missed, with an error in a change of 21% (23% among films), against a bar of 11% and 64% for predicting no change", "least_change_taken_as_resolved": "26%"}, "refractive index": {"bar": "missed, with an error in a change of 4.1% among films, against a bar of 3.5% and 19% for predicting no change", "least_change_taken_as_resolved": "7%"}, "dielectric constant κ": {"bar": "missed, with an error in a change of 37% (45% among films), against a bar of 15% and 90% for predicting no change", "least_change_taken_as_resolved": "57%"}, "Tauc gap": {"bar": "missed, with an error in a change of 23%, against a bar of 9% and 39% for predicting no change", "least_change_taken_as_resolved": "26%"}, "mean bond length": {"bar": "missed, with an error in a change of 2.7% among films, against a bar of 2% and 22% for predicting no change", "least_change_taken_as_resolved": "4%"}, "mean coordination number": {"bar": "missed, with an error in a change of 13% (15% among films), against a bar of 10% and 69% for predicting no change", "least_change_taken_as_resolved": "17%"}}}, "atoms_in_the_cell": {"Al": 20, "Hf": 11, "Mg": 9, "N": 24, "O": 31, "Si": 3}, "density_g_per_cm3": 5.225, "youngs_modulus_gpa": 158.449, "mean_coordination": 4.651, "mean_bond_length_angstrom": 1.963, "formation_energy_ev_per_atom": -2.41, "static_dielectric_constant": 14.263, "refractive_index": 2.021, "tauc_gap_ev": 3.871, "bulk_modulus_gpa": 126.075, "shear_modulus_gpa": 61.389, "electronic_dielectric_constant": 3.935, "hse06_gap_between_levels_at_gamma_ev": 3.602, "failures": [], "structure_from_the_learned_potential": {"cubic_cell_side_angstrom": 10.499, "positions_angstrom": {"Al": [[1.646, 6.143, 6.66], [2.735, 6.124, 1.774], [9.243, 10.123, 4.272], [7.931, 10.433, 9.758], [5.638, 6.126, 2.101], [4.435, 8.463, 10.487], [9.77, 2.491, 2.882], [9.349, 6.264, 5.998], [1.696, 3.098, 5.113], [1.463, 8.324, 0.053], [9.34, 2.887, 6.15], [10.156, 2.271, 10.166], [8.452, 4.767, 8.255], [5.976, 9.772, 4.901], [1.381, 10.301, 5.42], [7.699, 7.46, 3.909], [0.837, 3.557, 8.203], [3.713, 1.295, 5.894], [8.715, 0.034, 6.762], [6.46, 9.243, 1.855]], "Hf": [[9.858, 7.921, 8.527], [2.276, 2.843, 1.24], [6.851, 7.89, 7.641], [3.86, 8.711, 7.561], [4.412, 0.825, 2.46], [4.45, 7.126, 4.994], [4.84, 3.722, 7.165], [4.692, 0.888, 9.644], [6.993, 1.911, 3.921], [0.077, 5.075, 0.563], [4.459, 4.008, 4.04]], "Mg": [[0.166, 7.777, 3.087], [5.963, 5.437, 9.455], [2.944, 5.778, 9.429], [6.905, 2.075, 8.122], [6.423, 2.732, 0.894], [7.76, 7.121, 0.311], [7.13, 4.993, 5.289], [1.789, 0.258, 8.563], [9.289, 9.981, 1.528]], "N": [[1.038, 6.002, 2.426], [3.025, 7.272, 6.385], [8.067, 6.548, 8.786], [8.175, 9.418, 8.151], [5.245, 7.676, 8.879], [0.232, 3.027, 1.26], [10.176, 10.071, 5.867], [4.785, 1.715, 7.636], [2.986, 7.353, 0.403], [6.345, 4.858, 0.895], [0.106, 7.038, 6.981], [3.469, 9.779, 9.305], [4.823, 0.614, 4.512], [7.058, 5.772, 3.331], [9.814, 3.936, 9.279], [8.79, 4.6, 6.433], [4.88, 9.918, 1.124], [6.672, 1.22, 9.89], [8.038, 3.126, 2.379], [3.469, 3.254, 5.683], [5.406, 8.654, 6.22], [10.205, 0.65, 2.942], [4.074, 5.994, 3.081], [8.845, 8.661, 3.192]], "O": [[6.108, 8.434, 3.676], [2.667, 10.353, 6.705], [5.21, 5.484, 5.701], [1.627, 5.158, 5.141], [1.28, 2.104, 9.249], [2.354, 0.788, 2.032], [8.581, 1.716, 7.274], [4.092, 2.159, 0.571], [2.821, 3.375, 3.018], [1.585, 9.337, 3.868], [9.878, 6.228, 4.31], [5.962, 7.57, 1.157], [0.246, 6.964, 10.182], [7.763, 7.117, 5.727], [6.177, 3.257, 5.232], [9.411, 0.716, 10.36], [0.775, 9.218, 9.165], [2.298, 4.742, 0.493], [4.334, 4.725, 8.739], [0.585, 2.917, 6.571], [7.831, 9.145, 0.52], [6.793, 4.024, 8.224], [1.776, 5.018, 8.025], [7.596, 10.479, 5.229], [0.306, 3.624, 3.905], [5.395, 2.681, 2.745], [0.767, 9.166, 1.487], [8.889, 2.165, 4.613], [8.843, 5.684, 1.326], [6.855, 0.373, 2.602], [2.01, 1.356, 4.865]], "Si": [[7.655, 4.744, 2.045], [0.604, 5.246, 3.856], [1.163, 10.349, 2.627]]}}, "structure_relaxed_by_dft": {"cubic_cell_side_angstrom": 10.496, "positions_angstrom": {"Al": [[1.664, 6.148, 6.64], [2.733, 6.117, 1.768], [9.231, 10.109, 4.263], [7.934, 10.442, 9.753], [5.64, 6.119, 2.101], [4.411, 8.485, 10.474], [9.764, 2.49, 2.886], [9.344, 6.253, 5.994], [1.701, 3.105, 5.098], [1.473, 8.332, 0.036], [9.347, 2.88, 6.148], [10.16, 2.278, 10.167], [8.457, 4.76, 8.247], [5.977, 9.766, 4.9], [1.38, 10.303, 5.415], [7.686, 7.435, 3.915], [0.859, 3.557, 8.195], [3.711, 1.309, 5.893], [8.712, 0.037, 6.759], [6.463, 9.231, 1.849]], "Hf": [[9.847, 7.92, 8.518], [2.274, 2.84, 1.234], [6.84, 7.893, 7.645], [3.85, 8.728, 7.549], [4.408, 0.813, 2.469], [4.47, 7.133, 4.964], [4.834, 3.747, 7.165], [4.672, 0.907, 9.625], [6.99, 1.901, 3.93], [0.08, 5.08, 0.55], [4.464, 4.002, 4.043]], "Mg": [[0.156, 7.775, 3.081], [5.986, 5.448, 9.463], [2.945, 5.777, 9.425], [6.891, 2.077, 8.106], [6.388, 2.73, 0.899], [7.79, 7.129, 0.332], [7.125, 4.982, 5.3], [1.776, 0.266, 8.557], [9.29, 9.977, 1.515]], "N": [[1.035, 6.004, 2.419], [3.03, 7.299, 6.356], [8.066, 6.544, 8.795], [8.163, 9.419, 8.151], [5.244, 7.718, 8.888], [0.225, 3.031, 1.266], [10.17, 10.065, 5.859], [4.776, 1.716, 7.628], [2.986, 7.342, 0.391], [6.333, 4.841, 0.906], [0.107, 7.021, 6.984], [3.441, 9.791, 9.324], [4.819, 0.611, 4.519], [7.049, 5.747, 3.341], [9.829, 3.935, 9.268], [8.79, 4.59, 6.429], [4.877, 9.903, 1.132], [6.66, 1.222, 9.893], [8.029, 3.102, 2.38], [3.471, 3.251, 5.678], [5.407, 8.656, 6.228], [10.191, 0.644, 2.936], [4.072, 5.992, 3.082], [8.819, 8.649, 3.181]], "O": [[6.077, 8.394, 3.706], [2.665, 10.364, 6.703], [5.201, 5.477, 5.703], [1.637, 5.16, 5.128], [1.309, 2.114, 9.26], [2.348, 0.786, 2.024], [8.577, 1.715, 7.276], [4.103, 2.152, 0.593], [2.821, 3.379, 3.016], [1.579, 9.334, 3.862], [9.866, 6.224, 4.308], [6.007, 7.559, 1.18], [0.235, 6.972, 10.181], [7.754, 7.099, 5.734], [6.17, 3.245, 5.24], [9.421, 0.719, 10.347], [0.774, 9.211, 9.139], [2.289, 4.739, 0.492], [4.353, 4.741, 8.756], [0.597, 2.913, 6.567], [7.835, 9.153, 0.51], [6.792, 4.029, 8.207], [1.804, 5.016, 8.003], [7.594, 10.48, 5.231], [0.3, 3.627, 3.906], [5.398, 2.669, 2.753], [0.764, 9.161, 1.474], [8.889, 2.166, 4.612], [8.844, 5.649, 1.33], [6.833, 0.34, 2.637], [2.006, 1.359, 4.848]], "Si": [[7.645, 4.721, 2.055], [0.603, 5.247, 3.848], [1.156, 10.346, 2.619]]}}, "run_times": ["melt and quench on the learned potential PET-MAD-S 1.6 (with VASP's single points, to correct its pressure), 6 runs (98 to 102 atoms): 8,183 to 12,867 s each on 4 vCPUs (AMD EPYC).", "r²SCAN+rVV10 relaxation in VASP, 6 runs (98 to 102 atoms): 226 to 535 s each on 16 vCPUs (AMD EPYC, Intel Xeon).", "r²SCAN response to a field in VASP, 4 runs (98 to 100 atoms): 552 to 1,668 s each on 16 vCPUs (AMD EPYC, Intel Xeon).", "r²SCAN+rVV10 force constants in VASP, 4 runs (98 to 100 atoms): 471 to 592 s each on 16 vCPUs (AMD EPYC).", "r²SCAN+rVV10 elastic constants in VASP, 6 runs (98 to 102 atoms): 553 to 1,174 s each on 16 vCPUs (AMD EPYC, Intel Xeon).", "HSE06 levels in VASP, 4 runs (98 to 100 atoms): 92 to 380 s each on 16 vCPUs (AMD EPYC).", "r²SCAN optical spectrum in VASP, 4 runs (98 to 100 atoms): 414 to 504 s each on 16 vCPUs (AMD EPYC, Intel Xeon)."]}